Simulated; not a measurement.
{"formula": "CaMgSi", "space_group": "Pnma", "property": "point defect", "of": {"defect": "Mg vacancy"}, "method": {"name": "r²SCAN supercell at one k-point, searched from several starting structures in PBEsol, corrected for its size, and set against HSE06's band edges", "program": "VASP 6.6.1, with our DFT code for the band edges and the permittivity, and pydefect 0.10.1 for the correction", "known_error": "This sort of defect wasn't checked systematically, but donors' levels deeper than 0.1 eV were 0.4 eV from measured ones on average, and anion vacancies' 0.6 eV; formation energies were 0.5 eV off for Schottky and Frenkel pairs, nearly all in halides, and a like calculation of neutral oxygen vacancies was 0.8 eV off."}, "notes": ["Charges from +2 to −2 were calculated, in a supercell of 48 atoms whose images lie 11.1 Å apart. There, at one mean-value k-point, away from Γ, VASP relaxed 21 defect structures with PBEsol, and then, with r²SCAN, the best at each charge that the defect held. A relaxation stops, often at its first step in the second functional, once it is predicted to gain under 4 meV more in the first or 8 meV in the second, and that gain is counted. One that runs out of steps may have up to 50 meV left. The size correction (after Kumagai and Oba) uses a static permittivity of 24 to 28 by axis, from our DFT code's perturbation theory with r²SCAN. That functional gives this crystal a direct gap of only 0.18 eV, so the permittivity is a rough one, from a coarse k-mesh that avoids the points of high symmetry.", "At a charge of 0 or above, the vacancy's holes can bond the anions around it in many ways. So further starting structures brought those anions together, or moved one towards the empty site. The most promising new structures, if any, were also relaxed in r²SCAN, and count where it finds them clearly lower. A still lower one isn't ruled out."], "caution": "Some of these results are doubtful; see the notes after them.", "structure": {"cell": {"a": 7.473, "b": 4.426, "c": 8.272}, "sites": [["Ca", "4c", 0.0189, 0.25, 0.1811], ["Mg", "4c", 0.1435, 0.25, 0.5639], ["Si", "4c", 0.271, 0.25, 0.8861]], "relaxed_in": "r²SCAN", "starting_structure": "a measured one from the Crystallography Open Database"}, "values": {"host_band_gap_eV": 0.29, "stable_charges": [0, -1, -2], "transition_levels": [{"charges": "0/-1", "above_valence_band_eV": 0.01, "below_conduction_band_eV": 0.29, "kind": "shallow acceptor"}, {"charges": "-1/-2", "above_valence_band_eV": 0.03, "below_conduction_band_eV": 0.27, "kind": "shallow acceptor"}], "formation_energy_with_fermi_level_at_valence_band_top_eV": {"0": 1.6, "-1": 1.61, "-2": 1.63}, "formation_energy_with_fermi_level_in_mid_gap_eV": 1.34, "growth_for_these_energies": {"favours_the_defect": "most", "chemical_potentials_from_elements_at_0_K_eV": {"Mg": -0.29}, "in_equilibrium_with": ["solid CaSi from the Materials Project"]}, "opposite_growth": {"chemical_potentials_from_elements_at_0_K_eV": {"Mg": 0.0}, "in_equilibrium_with": ["elemental Mg"], "adds_to_formation_energy_eV": 0.29}}, "ground_state": {"method": "r²SCAN", "program": "our DFT code", "energy_above_hull_meV_per_atom": 0, "magnetic_order": "none"}, "notes_on_the_results": {"notes": ["Aligned by the mean electrostatic potential, HSE06's valence-band top lies 0.13 eV below r²SCAN's, and its conduction-band bottom 0.01 eV above r²SCAN's, whose gap is 0.16 eV with the supercell's settings. Unless it is said below, a deep level stays put while those edges move, so its depth changes by that edge's shift.", "The level (0/−1) is shallow: no deeper state of its hole was found by a search that began in PBEsol, and a hydrogen-like model with a calculated band mass of 0.32 free-electron masses binds it by under 0.01 eV. The level (−1/−2) is shallow: no deeper state of its hole was found by a search that began in PBEsol, and a hydrogen-like model with a calculated band mass of 0.32 free-electron masses binds it by roughly 0.026 eV.", "At a charge of −2, its 4 nearest Si (at first 2.73 to 2.83 Å away) move about 0.1 Å outwards, its 2 nearest Mg (at first 3.26 Å away) move by under 0.05 Å on average, and its 3 nearest Ca (at first 3.29 Å away) move about 0.2 Å inwards.", "With the Fermi level at the valence-band top, the formation energy is 2.50 eV at a charge of +2. By these runs that charge is never stable, and in a larger cell the defect may not keep it.", "The remaining notes are on the crystal's structure and ground state.", "Learned potentials relaxed some other structures of this formula and put them higher, and DFT didn't calculate them, so one may still be lower.", "In r²SCAN, a gap as narrow as this crystal's is often half the real one, or less."]}, "run_times": {"this_property": ["Our DFT code, r²SCAN single point (12 atoms, 45 k-points): 5 s on 4 vCPUs (AMD EPYC).", "Our DFT code, HSE06 single point with band energies, 3 runs (12 atoms, 54 k-points): from 68 s (bands at 2 k-points) to 87 s (bands at 4 k-points) on 16 vCPUs (AMD EPYC), summing to 3.8 min.", "Our DFT code, r²SCAN single point with band energies (12 atoms, 72 k-points, bands at 4 k-points): 8 s on 4 vCPUs (AMD EPYC).", "Our DFT code, r²SCAN DFPT permittivity and Born charges with their ground state (12 atoms, 45 k-points): 84 s on 16 vCPUs (AMD EPYC).", "Our DFT code, r²SCAN DFPT Γ-point phonons with their ground state (12 atoms, 45 k-points): 5.2 min on 16 vCPUs (AMD EPYC).", "pydefect, finite-size charge corrections, 16 runs: 2 to 3 s each on 4 vCPUs, summing to 38 s.", "Its runs, timed or not, include those on the perfect crystal, and any on an element, but not those behind its hull of competing phases."]}}